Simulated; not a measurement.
{"film": "amorphous In–Ga–Zn oxide (In:Ga:Zn = 3:1:1)", "defect": "one H in an oxygen vacancy", "method": "Plane-wave PAW DFT in VASP 6.6.1, with the potentials In_d, Ga_d_GW, Zn, O and H, at 450 eV, in a periodic amorphous cell of about 72 metal atoms, made self-consistent at the one k-point (¼, ¼, ¼). Each run begins with a rough one in PBEsol, which in a charged cell gives a BRMIX warning, as it starts from neutral atoms. Every run is a single point at a structure that r²SCAN relaxed in our DFT code, in a cell that a learned potential had quenched. A defect's structure is a minimum from a search about one site. It needn't be the lowest there, nor its charge the stable one. The cell has one defect for about 100 O, and a uniform background cancels any charge. Its O are matched to the perfect film's by the least movement, which also names any vacant site, and a distance from the defect is from the nearest of that site and its H. r²SCAN and LAK are meta-GGAs, and HSE06 is a screened hybrid. A hyperfine coupling, as ESR or ENDOR sees it, is between the cell's one unpaired electron and a nucleus, with the atoms at rest, scalar relativity and no spin–orbit coupling. It has an isotropic (Fermi contact) part and a dipolar one, and its principal values include both. The core's polarisation is included for O, and left out for the metals. The nuclear g-factors are 5.586 for ¹H, −0.758 for ¹⁷O, 1.231 for ¹¹⁵In, 1.344 for ⁶⁹Ga and 0.350 for ⁶⁷Zn, from PySCF's table. An atom's spin is that within its own sphere, so the atoms' spins add up to less than one, and H's small sphere holds only about 37% of a neutral H atom's. The spread is the share of the atoms over which the spin lies, by the participation ratio of their spins' sizes. The pattern's standard deviation is that in field of all the ESR lines together, resolved splittings included, from the couplings of all the cell's In, Ga and H, taken as those isotopes, over all directions, at a g of 2 and in a much greater field. It isn't one line's width, and where one nucleus gives most of it, ESR may see separate lines. In, Ga and Zn count as bonded to O within 2.65, 2.35 and 2.5 Å, and to H within 2.45, 2.2 and 2.25, and H to O within 1.3.", "film's_making": "The film is modelled by 8 cubic, periodic and stoichiometric cells of 168 atoms, with no surface and no hydrogen of their own. A learned potential cooled each from a melt, at 10 K/ps from 1,900 to 700 K, at no pressure. r²SCAN relaxed the cells to zero pressure, though a cube keeps a shear stress of about 1 GPa, and aged them: it put a vacancy (neutral, and +2) or a proton at each O, or a hydride beside each metal atom, relaxed, undid that and relaxed again, and kept any form that was over 0.04 eV lower with no O–O or metal–metal bond. A wider search can still find lower ones. A sputtered or ALD film isn't made so, and its structure may differ.", "known_errors": "Such a form is almost never the stable one, and many sites have none. Of about 2,100, 99% lay over the mean of the two neighbouring charges in HSE06, and a neutral H atom by 1.7 to 3.2 eV. In eight small radicals in r²SCAN, each element's largest principal values were on average within 3% of those of PySCF with all electrons. In another, whose spin lies in a p orbital of O, r²SCAN's isotropic part there was 50% too large, and HSE06's 4%. At a Zn with spin in its d shell, the core's term that is left out can exceed the isotropic coupling. In six defects' cells in r²SCAN, four k-points moved the largest isotropic coupling by at most 3%, though in three the gap closed, so a larger cell, which wasn't tried, might not hold the electron so. LAK's and HSE06's values are at r²SCAN's structure, and would differ at their own. No second code has repeated a film.", "lab_check": "Against the largest principal values at ten nuclei, of interstitial Zn in ZnSe, H in CaF₂, muonium in MgO and the radicals ZnH, GaO and InO, HSE06's median miss was 5%, with eight within 30%, which passes our bars of 15% and three quarters. r²SCAN's was 5%, and LAK's 6%. But the only Ga and In among them, in GaO and InO, were 46 and 68% too small in HSE06, 30 and 44% in r²SCAN, and 10 and 12% in LAK. We found no measured coupling of a vacancy, or in a film.", "series": "Hyperfine couplings: single H atoms in oxygen vacancies in amorphous In–Ga–Zn oxide (In:Ga:Zn = 3:1:1)", "cell": {"name": "cell 2, site 159", "atoms_with_no_defect": "In42 Ga14 Zn14 O98", "side_Å": 12.91, "film's_density_g/cm³": 6.27}, "charge": "0", "hydrogen_is": "H on metal", "metals_about_the_vacant_site_in_the_perfect_film": "In2Zn2", "atoms_within_4_Å_of_the_defect_or_described_below,_by_their_numbers_in_this_cell,_xyz_in_Å": "the vacant site: -0.10 -0.45 0.19; H 167: 0.00 0.00 0.00; Zn 65: 1.69 0.24 0.22; In 21: -1.33 0.79 -1.24; In 30: -0.82 -1.05 2.31; Zn 62: -0.48 -2.53 -1.07; O 96: -1.95 -1.28 -1.41; O 141: 2.33 -1.59 0.56; O 148: -2.66 0.79 0.53; O 131: 1.67 2.23 0.61; O 153: 1.10 -0.24 2.81; O 81: -0.36 2.65 -1.45; O 118: -0.08 0.38 -3.03; O 87: 2.58 0.67 -1.52; Zn 60: -3.12 -1.23 0.30; O 85: 0.96 -2.59 -2.24; In 5: -2.01 2.18 1.95; In 0: 2.00 -0.78 -2.93; O 79: -1.55 0.68 3.32; O 162: -1.01 -3.97 0.04; O 90: 0.47 -3.01 2.72; In 38: 2.35 -1.97 2.60; O 125: -0.12 2.97 2.49; Ga 45: -4.39 -1.90 4.16; In 17: -5.72 -3.61 1.66; O 166: -2.64 -1.92 3.11", "about_this_form": ["In r²SCAN this form's highest filled level lies over the conduction edge or within 0.3 eV of it, so in a larger cell the band may take its electrons."], "electrons": "one more than O²⁻, OH⁻, H⁻ and H₂ need", "spin's_spread": {"r²SCAN": 0.047, "LAK": 0.039, "HSE06": 0.035}, "atom_with_the_most_spin_in_its_sphere": {"r²SCAN": "In 30", "LAK": "In 30", "HSE06": "In 30"}, "nuclei,_which_are_any_H_and_the_atoms_with_the_most_spin_or_contact_density": [{"nucleus": "¹H of atom 167", "neighbours_(and_how_many_O_each_metal_has)": "Zn at 1.73 Å (3 O), In at 1.98 Å (5 O); nearest O at 2.72 and 2.83 Å", "spin_in_s,_p_and_d": {"r²SCAN": "0.021 0.001 0.000", "LAK": "0.020 0.001 0.000", "HSE06": "0.018 0.001 0.000"}, "isotropic_coupling_MHz": {"r²SCAN": 83.5, "LAK": 78.1, "HSE06": 71.3}, "principal_values_MHz": {"r²SCAN": [79.8, 81.6, 89.3], "LAK": [74.0, 76.1, 84.2], "HSE06": [66.9, 68.6, 78.3]}}, {"nucleus": "¹¹⁵In of atom 30", "neighbours": "O at 2.13, 2.14, 2.17 and 2.38 Å; nearest metal Zn at 3.06 Å", "from_the_defect_Å": 2.32, "in_the_perfect_film": "O at 2.05, 2.09, 2.12, 2.12 and 2.31 Å; nearest metal In at 3.19 Å", "moved_from_there_Å": 0.36, "spin_in_s,_p_and_d": {"r²SCAN": "0.142 0.072 0.003", "LAK": "0.160 0.085 -0.001", "HSE06": "0.174 0.076 0.005"}, "isotropic_coupling_MHz": {"r²SCAN": 4504, "LAK": 4819, "HSE06": 4995}, "principal_values_MHz": {"r²SCAN": [4429, 4433, 4648], "LAK": [4733, 4738, 4988], "HSE06": [4911, 4914, 5158]}}, {"nucleus": "¹⁷O of atom 166", "neighbours_(and_how_many_O_each_metal_has)": "Ga at 1.82 Å (4 O), Ga at 2.04 Å (6 O), In at 2.17 Å (4 O)", "from_the_defect_Å": 4.14, "in_the_perfect_film": "Ga at 1.81 Å (4 O), Zn at 1.96 Å (5 O), In at 2.05 Å (5 O)", "moved_from_there_Å": 1.11, "spin_in_s,_p_and_d": {"r²SCAN": "0.009 0.054 0.000", "LAK": "0.009 0.058 0.000", "HSE06": "0.010 0.056 0.000"}, "isotropic_coupling_MHz": {"r²SCAN": -86, "LAK": -87, "HSE06": -93}, "principal_values_MHz": {"r²SCAN": [-75, -75, -107], "LAK": [-76, -77, -109], "HSE06": [-80, -81, -116]}}, {"nucleus": "⁶⁷Zn of atom 60", "neighbours": "O at 1.93, 2.06, 2.07 and 2.08 Å; nearest metal In at 3.06 Å", "from_the_defect_Å": 3.12, "in_the_perfect_film": "O at 1.92, 1.96, 2.07, 2.13 and 2.35 Å; nearest metal Ga at 2.97 Å", "moved_from_there_Å": 0.08, "spin_in_s,_p_and_d": {"r²SCAN": "0.018 0.012 0.007", "LAK": "0.017 0.012 0.008", "HSE06": "0.019 0.013 0.007"}, "isotropic_coupling_MHz": {"r²SCAN": 83.6, "LAK": 77.9, "HSE06": 82.0}, "principal_values_MHz": {"r²SCAN": [79.7, 81.3, 89.8], "LAK": [73.5, 75.2, 85.0], "HSE06": [78.0, 79.5, 88.6]}}, {"nucleus": "¹⁷O of atom 90", "neighbours_(and_how_many_O_each_metal_has)": "In at 2.15 Å (6 O), In at 2.15 Å (5 O), In at 2.21 Å (6 O), In at 2.38 Å (4 O)", "from_the_defect_Å": 3.65, "in_the_perfect_film": "In at 2.14 Å (5 O), In at 2.16 Å (6 O), In at 2.24 Å (6 O), In at 2.31 Å (5 O)", "moved_from_there_Å": 0.07, "spin_in_s,_p_and_d": {"r²SCAN": "0.005 0.025 0.000", "LAK": "0.005 0.029 0.000", "HSE06": "0.006 0.026 0.000"}, "isotropic_coupling_MHz": {"r²SCAN": -48.6, "LAK": -48.6, "HSE06": -50.6}, "principal_values_MHz": {"r²SCAN": [-43.8, -43.8, -58.3], "LAK": [-43.3, -43.4, -59.1], "HSE06": [-45.2, -45.3, -61.2]}}, {"nucleus": "⁶⁹Ga of atom 45", "neighbours": "O at 1.89, 1.95, 2.04, 2.05, 2.08 and 2.22 Å; nearest metal Ga at 2.89 Å", "from_the_defect_Å": 6.03, "in_the_perfect_film": "O at 1.85, 1.90, 1.90, 2.03 and 2.16 Å; nearest metal Zn at 2.99 Å", "moved_from_there_Å": 0.19, "spin_in_s,_p_and_d": {"r²SCAN": "0.008 0.004 0.001", "LAK": "0.007 0.004 0.001", "HSE06": "0.008 0.005 0.001"}, "isotropic_coupling_MHz": {"r²SCAN": 159, "LAK": 141, "HSE06": 144}, "principal_values_MHz": {"r²SCAN": [156, 156, 166], "LAK": [137, 138, 148], "HSE06": [140, 141, 151]}}, {"nucleus": "¹¹⁵In of atom 17", "neighbours": "O at 2.09, 2.12, 2.17, 2.24 and 2.25 Å; nearest metal Ga at 2.97 Å", "from_the_defect_Å": 6.62, "in_the_perfect_film": "O at 2.03, 2.08, 2.13, 2.17 and 2.56 Å; nearest metal Ga at 3.05 Å", "moved_from_there_Å": 0.12, "spin_in_s,_p_and_d": {"r²SCAN": "0.004 0.001 0.000", "LAK": "0.003 0.001 0.000", "HSE06": "0.003 0.001 0.000"}, "isotropic_coupling_MHz": {"r²SCAN": 115, "LAK": 85, "HSE06": 83}, "principal_values_MHz": {"r²SCAN": [114, 114, 117], "LAK": [84, 84, 87], "HSE06": [82, 82, 85]}}], "ESR_pattern's_standard_deviation_mT": {"whole": {"r²SCAN": 463.1, "LAK": 495.1, "HSE06": 513.0}, "without_the_nucleus_that_adds_most": {"r²SCAN": 27.6, "LAK": 20.0, "HSE06": 19.9}}, "run_times": ["r²SCAN single point with spin, and hyperfine couplings, in VASP (168 atoms): 1,681 s on 16 vCPUs (AMD EPYC).", "LAK single point with spin, and hyperfine couplings, in VASP (168 atoms): 2,159 s on 16 vCPUs (AMD EPYC).", "HSE06 single point with spin, and hyperfine couplings, in VASP (168 atoms): 4,678 s on 32 vCPUs (AMD EPYC)."]}